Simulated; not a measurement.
{"material": "amorphous SiO₂/largely crystalline HfO₂ with an oxide layer of 75% Li and 25% Dy", "family": "dipole layers between amorphous silica and largely crystalline hafnia", "design": {"dopant": "Li", "codopant": "Dy", "share": 25}, "added_cations_1e14_per_cm2": {"Dy": 1.81, "Li": 5.44}, "method": "Learned potentials made this structure. NEP89 quenched the two films, and PET-MAD relaxed them, and then, with every mass set to 25 u, melted the middle of the stack at 5000 K, held it at 3200 K for 4.5 ps, cooled it to 1400 K in 9 ps and then to 100 K, and relaxed it. r²SCAN in our DFT code at 500 eV (PAW, Γ point, dipole correction) then relaxed it for up to 12 steps, towards 0.12 eV/Å. Atoms tagged 0 stayed where the potentials put them, and those tagged 2 moved as one body. The undoped stacks' and crystalline oxides' values were calculated beforehand in our DFT code, with the same PAW files. A threshold shift is the vacuum step of a blank, which is the same stack with a layer of HfO₂, less this stack's. The learned potential is poor for open 4f shells, so it melted Y in place of Dy, and only the DFT relaxation tells the two apart. There Dy is trivalent, with its 4f electrons held in the core, so their levels are left out of the gap.", "check_against_measurements": "This method missed its check: for six elements, differences between mean shifts were 0.32 V off, where 0.25 was allowed and predicting no change gives 0.44. That supports a large change's direction, and not its size. The other quantities are unchecked. Measured with Dy alone, in other stacks: about −0.25 V from a 1 nm cap, of which an unknown share reached the interface (Van Elshocht et al., Journal of Vacuum Science and Technology B 27, 209, 2009). No measured shift was compared for Li.", "limits": "There is no silicon channel, gate metal or fixed charge, and the layer was put at the interface by hand. The potentials have no explicit long-range electrostatics. PET-MAD's energies favour large dipoles more than r²SCAN's do, so it probably exaggerates differences between layers. The slab's free faces can set its gap. The melt's height is fixed by an assumed volume for each oxide, which the added thickness mostly repeats.", "note": "This is one small glass. Its step scatters from glass to glass by 0.6 to 1.2 V, depending on the layer, so only the mean of many is a prediction. A state's shares are as our DFT code divides it among the atoms, and another division would give other shares.", "caution": "Some of these results are doubtful; see the notes after them.", "zero_of_the_shifts": "The blank only adds HfO₂ to HfO₂, which should shift nothing, yet its vacuum step lies 0.26 ± 0.05 V from that of the stack with no layer, for an unknown cause. So the zero of these shifts is unsure by about that much, and those from the blank were mostly more negative than the measured ones.", "threshold_shift_of_all_cells_V": {"mean": -0.707, "standard_error": 0.075, "cells": 128, "mean_from_the_stack_with_no_layer": -0.443}, "r2SCAN": {"vacuum_step_hafnia_less_silica_eV": -0.846, "slab_gap_eV": 4.533, "highest_filled_state_shares": {"O": 0.95, "Si": 0.0, "Hf": 0.05, "Li": 0.0, "Dy": 0.0}, "lowest_empty_state_shares": {"O": 0.45, "Si": 0.01, "Hf": 0.53, "Li": 0.0, "Dy": 0.01}, "threshold_shift_V": -0.523, "largest_force_left_eV_per_angstrom": 0.274, "dopants": {"Dy": {"effective_coordination_number": 5.98, "oxygen_bond_angstrom": 2.276, "share_of_its_oxygens_on_Si": 0.31, "share_of_its_oxygens_on_Hf": 1.0}, "Li": {"effective_coordination_number": 3.04, "oxygen_bond_angstrom": 1.952, "share_of_its_oxygens_on_Si": 0.88, "share_of_its_oxygens_on_Hf": 0.56}}, "Si_O_Si_bridges": 41, "oxygens_on_one_Si": 14, "O_O_bonds": 0}, "structure_from_the_learned_potentials": {"cell_angstrom": [10.5, 10.5, 28.0], "elements": "O O Si O O O O Si Si O O Si O O O Si O O Si Si Si O O Si O O O Si O O Si Si O O O O O Si Si O O O Si Si O O Si O O Si O O O O O O O O O Si O Si Si O O O O Si Si O O Si Hf O O O Hf Hf O O O Hf O Hf O Hf Hf O O Hf Hf O O O O Hf O O O O Hf Hf O Hf Hf O O O O O O O O O Hf Hf Hf Hf O O O O O Hf O O Hf O O O O Hf O O O Hf Hf O O O Hf O O O O O Li Li Dy O Li Li Li O Li O Dy O", "tags": "10001011101011000110110111110011001110110101000100010101111001010000100011221212111121222222212221121212211211221112122212211111111212221122122111111111111111", "positions_angstrom": [[1.49, 10.338, 16.373], [0.514, 7.755, 8.143], [7.578, 5.099, 6.182], [5.448, 2.96, 7.536], [4.006, 9.916, 13.935], [6.96, 9.418, 5.965], [8.08, 5.412, 11.881], [1.296, 5.27, 12.819], [3.054, 0.26, 9.761], [1.35, 4.02, 5.598], [4.158, 10.1, 10.704], [0.034, 3.964, 6.582], [1.754, 0.845, 10.621], [4.117, 4.828, 13.964], [3.249, 5.728, 5.828], [6.077, 6.374, 8.436], [7.47, 6.648, 5.608], [9.838, 6.233, 9.882], [0.82, 0.802, 11.928], [3.808, 7.034, 6.592], [3.038, 5.102, 10.491], [4.046, 5.97, 11.49], [5.039, 7.69, 5.763], [10.418, 2.95, 13.835], [4.686, 7.433, 13.644], [6.451, 3.899, 12.935], [10.458, 6.015, 12.405], [7.79, 4.703, 13.363], [6.71, 7.757, 7.869], [0.316, 5.029, 7.773], [7.89, 0.638, 9.415], [3.285, 0.854, 13.719], [4.504, 6.445, 7.966], [2.979, 3.756, 7.669], [0.307, 2.043, 15.098], [4.032, 1.844, 12.671], [2.258, 6.458, 13.345], [4.164, 3.02, 8.493], [9.288, 6.392, 11.392], [10.069, 10.252, 11.738], [4.05, 3.232, 5.345], [2.046, 5.973, 9.499], [5.555, 2.891, 5.93], [8.659, 9.468, 11.577], [9.461, 0.794, 8.776], [3.743, 1.508, 8.901], [9.966, 0.881, 7.246], [8.04, 9.613, 10.076], [0.534, 10.145, 6.934], [2.902, 4.169, 6.078], [2.411, 9.718, 8.673], [6.267, 6.533, 9.983], [6.595, 4.036, 5.418], [7.406, 1.649, 10.525], [0.008, 2.388, 6.97], [7.405, 9.915, 12.527], [7.719, 5.756, 14.579], [1.987, 4.467, 11.572], [6.276, 1.417, 14.014], [0.559, 6.25, 8.784], [9.084, 4.483, 6.016], [7.255, 0.181, 13.993], [1.488, 8.949, 7.588], [4.11, 4.02, 9.833], [8.576, 0.774, 6.436], [6.12, 1.372, 5.755], [6.996, 5.216, 7.717], [7.029, 0.372, 6.691], [3.849, 6.168, 13.127], [2.605, 8.134, 6.702], [6.599, 0.377, 8.315], [6.583, 7.89, 6.244], [10.351, 10.413, 15.157], [5.696, 8.822, 18.742], [6.652, 5.354, 22.647], [1.733, 0.106, 20.841], [4.572, 3.4, 18.491], [2.844, 8.853, 21.123], [3.39, 1.82, 15.051], [9.51, 3.604, 20.642], [0.331, 9.071, 18.689], [2.048, 5.438, 17.408], [5.831, 3.988, 15.857], [9.448, 3.362, 18.454], [4.21, 1.856, 22.611], [4.875, 8.645, 15.351], [0.257, 0.103, 22.228], [4.263, 0.107, 20.647], [9.458, 1.856, 22.602], [2.847, 1.856, 21.132], [8.094, 5.353, 21.119], [9.457, 5.359, 22.598], [6.653, 8.849, 22.647], [3.111, 1.859, 18.852], [1.401, 1.854, 22.655], [5.508, 0.1, 22.232], [4.26, 3.603, 20.648], [4.074, 9.796, 16.773], [1.723, 0.396, 13.256], [6.979, 3.602, 20.84], [4.734, 7.15, 18.426], [5.507, 7.101, 22.225], [8.819, 7.882, 11.791], [5.508, 3.602, 22.233], [8.095, 1.853, 21.125], [8.385, 3.723, 16.878], [0.707, 6.969, 17.415], [1.73, 3.604, 20.842], [0.699, 4.06, 17.63], [5.716, 7.074, 16.426], [9.507, 7.103, 20.636], [6.98, 0.102, 20.838], [3.084, 5.507, 19.033], [8.432, 6.872, 16.909], [5.057, 3.021, 14.262], [0.255, 3.604, 22.23], [4.687, 0.016, 18.571], [2.844, 5.356, 21.125], [1.399, 5.356, 22.649], [9.511, 0.108, 20.64], [10.213, 8.632, 14.425], [4.258, 7.101, 20.641], [6.652, 1.85, 22.651], [1.874, 8.738, 17.472], [8.282, 1.766, 19.053], [9.113, 9.878, 16.602], [9.379, 0.07, 18.495], [5.599, 1.77, 18.219], [3.348, 3.935, 16.906], [3.12, 8.865, 19.009], [0.094, 1.614, 18.055], [0.255, 7.103, 22.222], [8.308, 8.832, 19.048], [1.726, 7.104, 20.83], [4.21, 8.852, 22.598], [8.094, 8.853, 21.117], [7.168, 5.22, 16.823], [3.235, 7.154, 16.828], [6.978, 7.103, 20.83], [1.402, 8.851, 22.647], [9.479, 7.288, 18.552], [9.459, 8.854, 22.593], [4.208, 5.356, 22.603], [0.94, 4.222, 13.99], [5.693, 5.251, 18.354], [8.595, 5.364, 18.972], [6.506, 8.477, 9.706], [5.256, 1.1, 11.336], [8.387, 7.875, 15.082], [0.151, 2.217, 12.375], [7.787, 2.37, 12.18], [4.566, 5.396, 15.758], [6.09, 5.233, 11.217], [8.909, 3.54, 13.626], [4.218, 9.022, 12.258], [8.738, 0.689, 14.228], [1.864, 2.104, 16.849], [6.71, 9.428, 14.944]]}, "structure_after_r2SCAN": {"cell_angstrom": [10.5, 10.5, 28.0], "elements": "O O Si O O O O Si Si O O Si O O O Si O O Si Si Si O O Si O O O Si O O Si Si O O O O O Si Si O O O Si Si O O Si O O Si O O O O O O O O O Si O Si Si O O O O Si Si O O Si Hf O O O Hf Hf O O O Hf O Hf O Hf Hf O O Hf Hf O O O O Hf O O O O Hf Hf O Hf Hf O O O O O O O O O Hf Hf Hf Hf O O O O O Hf O O Hf O O O O Hf O O O Hf Hf O O O Hf O O O O O Li Li Dy O Li Li Li O Li O Dy O", "tags": "10001011101011000110110111110011001110110101000100010101111001010000100011221212111121222222212221121212211211221112122212211111111212221122122111111111111111", "positions_angstrom": [[1.796, 9.768, 16.035], [0.514, 7.755, 8.143], [7.578, 5.099, 6.182], [5.448, 2.96, 7.536], [4.261, 9.549, 13.627], [6.96, 9.418, 5.965], [8.251, 5.187, 11.827], [1.326, 5.164, 12.863], [3.104, 0.241, 9.713], [1.35, 4.02, 5.598], [4.212, 10.033, 10.591], [0.034, 3.964, 6.582], [1.834, 0.869, 10.538], [4.225, 4.526, 13.902], [3.249, 5.728, 5.828], [6.077, 6.374, 8.436], [7.47, 6.648, 5.608], [9.868, 6.148, 9.873], [0.974, 0.651, 11.856], [3.808, 7.034, 6.592], [3.02, 5.08, 10.483], [3.997, 5.958, 11.492], [5.039, 7.69, 5.763], [10.543, 2.697, 13.85], [4.98, 6.976, 13.693], [6.533, 3.745, 12.861], [10.572, 6.046, 12.417], [7.93, 4.444, 13.286], [6.71, 7.757, 7.869], [0.316, 5.029, 7.773], [7.899, 0.606, 9.415], [3.559, 0.519, 13.456], [4.504, 6.445, 7.966], [2.979, 3.756, 7.669], [0.651, 1.732, 14.987], [4.254, 1.62, 12.507], [2.374, 6.239, 13.502], [4.164, 3.02, 8.493], [9.367, 6.281, 11.394], [10.275, 10.059, 11.625], [4.05, 3.232, 5.345], [2.047, 5.972, 9.497], [5.555, 2.891, 5.93], [8.824, 9.358, 11.549], [9.461, 0.794, 8.776], [3.743, 1.508, 8.901], [9.966, 0.881, 7.246], [8.152, 9.596, 10.065], [0.534, 10.145, 6.934], [2.902, 4.169, 6.078], [2.411, 9.718, 8.673], [6.308, 6.418, 9.988], [6.595, 4.036, 5.418], [7.351, 1.586, 10.522], [0.008, 2.388, 6.97], [7.667, 9.903, 12.528], [7.858, 5.539, 14.473], [1.99, 4.413, 11.566], [6.509, 1.298, 13.909], [0.559, 6.25, 8.784], [9.084, 4.483, 6.016], [7.498, 0.076, 14.02], [1.488, 8.949, 7.588], [4.11, 4.017, 9.826], [8.576, 0.774, 6.436], [6.12, 1.372, 5.755], [6.996, 5.216, 7.717], [7.029, 0.372, 6.691], [3.928, 5.907, 13.141], [2.605, 8.134, 6.702], [6.599, 0.377, 8.315], [6.583, 7.89, 6.244], [10.631, 10.067, 14.913], [6.226, 8.487, 18.452], [7.239, 4.818, 22.388], [2.32, -0.43, 20.582], [5.116, 3.024, 18.223], [3.431, 8.317, 20.864], [3.686, 1.347, 14.864], [10.097, 3.068, 20.384], [0.862, 8.555, 18.451], [2.704, 4.92, 16.994], [6.361, 3.695, 15.662], [10.066, 2.836, 18.207], [4.797, 1.32, 22.353], [5.106, 8.411, 15.179], [0.845, -0.433, 21.97], [4.85, -0.429, 20.388], [10.046, 1.32, 22.344], [3.434, 1.32, 20.873], [8.681, 4.817, 20.86], [10.044, 4.823, 22.34], [7.24, 8.313, 22.389], [3.673, 1.343, 18.637], [1.988, 1.318, 22.396], [6.096, -0.436, 21.973], [4.848, 3.067, 20.389], [4.315, 9.542, 16.614], [1.955, 0.106, 13.066], [7.566, 3.065, 20.582], [5.298, 6.806, 18.152], [6.094, 6.565, 21.967], [8.747, 7.746, 11.615], [6.095, 3.066, 21.974], [8.683, 1.317, 20.866], [8.968, 3.18, 16.64], [1.34, 6.439, 17.195], [2.317, 3.068, 20.583], [1.329, 3.568, 17.382], [6.294, 7.003, 16.192], [10.095, 6.567, 20.377], [7.567, -0.434, 20.579], [3.642, 4.907, 18.69], [9.064, 6.333, 16.679], [5.186, 2.781, 14.319], [0.842, 3.068, 21.972], [5.196, -0.323, 18.337], [3.431, 4.82, 20.867], [1.987, 4.82, 22.39], [10.099, -0.428, 20.382], [10.069, 8.486, 13.986], [4.845, 6.565, 20.383], [7.24, 1.314, 22.393], [2.387, 8.27, 17.232], [8.833, 1.263, 18.798], [9.501, 9.375, 16.414], [9.878, -0.455, 18.284], [6.142, 1.39, 17.938], [3.927, 3.301, 16.574], [3.671, 8.288, 18.769], [0.64, 1.059, 17.873], [0.842, 6.567, 21.964], [8.876, 8.257, 18.797], [2.314, 6.568, 20.572], [4.797, 8.316, 22.339], [8.681, 8.316, 20.859], [7.808, 4.707, 16.698], [3.806, 6.807, 16.556], [7.565, 6.567, 20.571], [1.989, 8.314, 22.389], [10.11, 6.749, 18.307], [10.046, 8.318, 22.334], [4.795, 4.82, 22.344], [0.94, 4.076, 13.981], [6.261, 4.861, 18.12], [9.16, 4.814, 18.705], [7.002, 8.156, 9.812], [5.381, 0.995, 11.102], [8.479, 7.693, 15.182], [0.298, 2.014, 12.378], [7.56, 2.099, 12.271], [5.889, 5.59, 14.852], [6.293, 4.968, 11.133], [9.01, 3.266, 13.607], [4.329, 8.777, 11.864], [8.945, 0.588, 14.402], [2.369, 1.544, 16.67], [6.891, 9.327, 14.908]]}, "notes_on_the_results": {"known_limit": "Where our DFT code holds a lanthanide's 4f shell in the core, it uses pslibrary's PAW files with an added f projector. That projector was set by agreement with VASP, so a repeat in VASP isn't wholly independent. "}, "run_times": ["melt and quench of 2 cells with the learned potential PET-MAD, 64 runs (158 atoms): 2,567 to 4,824 s each on 4 vCPUs (AMD EPYC, Intel Xeon).", "r²SCAN relaxation in our DFT code, 128 runs (158 atoms): 110 to 700 s each on 16 vCPUs (AMD EPYC, Intel Xeon).", "HSE06 single point in our DFT code, 4 runs (158 atoms): 462 to 659 s each on 16 vCPUs (AMD EPYC)."]}